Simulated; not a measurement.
{"formula": "Rb3Ta2AsS11", "space_group": "Cc", "property": "spin–orbit splittings at the band edges", "method": {"name": "r²SCAN with spin–orbit coupling", "program": "dft", "known_error": "In our tests on 11 semiconductors with no atom heavier than tellurium, r²SCAN's split-off energies were typically 5% under the measured ones (in Carrier and Wei, arXiv:cond-mat/0403409), while its gaps are usually too narrow, and its spin splittings have had only one test against measurement (Sakano et al., arXiv:1205.3005)."}, "notes": ["The bands, and so the gap, were made self-consistent with spin–orbit coupling, with no atom moved.", "Coordinates of k are in the reciprocal axes of the conventional cell.", "The remaining notes are on the crystal's structure and ground state.", "The gap in r²SCAN+rVV10 is typically 20 to 30% too narrow, by our tests."], "structure": {"cell": {"a": 14.492, "b": 12.793, "c": 9.602, "beta": 99.45}, "sites": [["Rb", "4a", 0, 0.0655, 0], ["Rb", "4a", 0.1175, 0.4188, 0.7573], ["Rb", "4a", 0.2478, 0.0782, 0.6701], ["Ta", "4a", 0.1998, 0.2303, 0.2773], ["Ta", "4a", 0.3851, 0.2928, 0.091], ["As", "4a", 0.4656, 0.1568, 0.8296], ["S", "4a", 0.0317, 0.1672, 0.681], ["S", "4a", 0.0959, 0.3047, 0.074], ["S", "4a", 0.1177, 0.3424, 0.4293], ["S", "4a", 0.1328, 0.0826, 0.3308], ["S", "4a", 0.202, 0.2085, 0.0217], ["S", "4a", 0.2986, 0.4566, 0.0359], ["S", "4a", 0.3052, 0.4057, 0.2415], ["S", "4a", 0.332, 0.2509, 0.473], ["S", "4a", 0.3658, 0.1673, 0.3024], ["S", "4a", 0.3997, 0.3151, 0.8379], ["S", "4a", 0.4012, 0.1032, 0.0196]], "relaxed_in": "r²SCAN+rVV10", "starting_structure": "a measured one from the Crystallography Open Database"}, "values": {"r²SCAN_gap_without_the_coupling_eV": 2.12, "r²SCAN_gap_with_the_coupling_eV": 2.1, "valence_top_at": "Γ", "conduction_bottom_at": "near k = (0.83, 0, −0.58)", "valence_spin_splitting_meV": 0, "valence_spin_splitting_coefficient_α_eV_Å": "under 0.05", "conduction_spin_splitting_meV": 18}, "measured": ["Measured: optical gap 2.21 eV (powder, electronic absorption spectroscopy)."], "ground_state": {"method": "r²SCAN+rVV10", "program": "dft", "energy_above_hull_meV_per_atom": 0, "magnetic_order": "none"}, "notes_on_the_results": {"notes": ["Without the coupling, neither edge is a threefold level that lies clear of the other bands, so no split-off energy is given.", "Spins at the valence edge: the band's two branches lie within 1 meV of each other. Near Γ they have no splitting that is linear in k, or one with a coefficient under 0.05 eV Å. The fit gives about 0.020, which is too small to be resolved here.", "Spins at the conduction edge: the band's two branches lie 18 meV apart. The edge lies 0.099 Å⁻¹ from the zone-boundary point k = (1, 0, −0.5), where time reversal makes them meet, and 18 meV lower than the band there. The mean of the two branches is lower at the edge too, and without the coupling the edge already lies 0.09 Å⁻¹ from that point. So it has been moved by something besides the splitting, and no linear coefficient describes it. Close to that point the band's branches part by 2αk, with α of 0.40 eV Å along [2 0 1] and next to nothing across it, which doesn't count as the edge's."]}, "run_times": {"this_property": ["r²SCAN single point (34 atoms, 12 k-points): 32 s on 4 vCPUs (AMD EPYC).", "r²SCAN single point (34 atoms, 48 k-points): 20 s on 16 vCPUs (AMD EPYC).", "r²SCAN single point with band energies, 3 runs (34 atoms, 12 k-points): from 29 s (bands at 45 k-points) to 46 s (bands at 59 k-points) on 16 vCPUs (AMD EPYC), summing to 1.8 min.", "r²SCAN+SOC single point with band energies (34 atoms, 12 k-points, with a search for the band edges over many further k-points): 3.1 min on 16 vCPUs (AMD EPYC).", "Together these used 85 vCPU-minutes."]}}